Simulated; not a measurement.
{"formula": "CrAs", "space_group": "P6_3/mmc", "property": "the elastic constants, and the bulk, shear and Young's moduli", "method": {"name": "small strains, starting from the crystal as relaxed in r²SCAN", "program": "VASP 6.6.1", "run_in": "r²SCAN", "as_run": ["VASP strained the relaxed crystal, in r²SCAN."], "in_general": "The cell is strained slightly along each independent direction, its atoms are relaxed, and the elastic constants are read from the stresses, in the ground state's own method and magnetic order. The moduli are Hill's means for a dense polycrystal at 0 K. They say how a perfect crystal gives at first, and nothing of when it yields or breaks. Our DFT code, VASP or ABINIT gives the forces and stresses, and our own scripts fit the constants to them. Outside our DFT code they also relax the atoms, and they correct VASP's stress for its cutoff."}, "notes": ["VASP strained the relaxed crystal, in r²SCAN."], "values": {"bulk_modulus_in_GPa": 103, "shear_modulus_in_GPa": 68, "Young's_modulus_in_GPa": 167}, "structure": {"cell": {"a": 3.758, "c": 5.47}, "sites": [["Cr", "2a", 0, 0, 0], ["As", "2c", "1/3", "2/3", 0.25]], "relaxed_in": "r²SCAN", "starting_structure": "a measured one from the Crystallography Open Database"}, "notes_on_the_results": {"notes": ["Elastic constants in GPa (atoms relaxed under strains of about 2%, x along a and y in the plane of a and b, averaged over magnetic domains): C₁₁ = 183, C₁₂ = 69.0, C₁₃ = 69.9, C₃₃ = 149, C₄₄ = 99.1.", "A polycrystal, by Hill's mean: bulk modulus 103 GPa, shear modulus 67.8 GPa, Young's modulus 167 GPa, Poisson's ratio 0.23."]}, "run_times": {"this_calculation": ["The learned potential PET-OMat, finite-difference Hessian to precondition DFT's relaxation, 7 runs (8 atoms): 7 to 10 s each on 4 vCPUs (AMD EPYC), summing to 61 s.", "VASP, r²SCAN relaxation in a fixed cell for the elastic constants, 7 runs (8 atoms, 2,574 k-points, spin-polarised): from 49 min (2 steps) to 3.0 h (4 steps) on 32 vCPUs, summing to 15 h.", "Together these used 476 vCPU-hours."]}}